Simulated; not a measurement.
{"formula": "ZrH2", "space_group": "I4/mmm", "property": "orbital make-up of the electronic states", "method": {"name": "r²SCAN, with Löwdin's projections of the states", "program": "our DFT code", "known_error": "In our tests on 61 crystals, our DFT code and VASP agreed within 0.05 eV on a centre and 1 point on a share nine times in ten, but another choice of orbitals often changes a share by 10 to 60% of itself, and typically moves a centre by 0.1 eV, or by 0.3 for an early metal's d and 0.7 for a metal's p."}, "notes": ["Our DFT code projects the states on free atoms' orbitals, made orthogonal by Löwdin's method, and our own script averages over energy, so counts and shares are approximate.", "A shell's centre is the mean energy of the middle 80% of its filled states, over all its element's atoms, and its marks are the means around their 10% and 90% points. Its count includes its share of the bonds, so a formally empty shell has one too.", "Energies are from the Fermi level, and states are counted down to −12 eV, or −17 for Zr 4d. A shell may have gaps between its marks, so its centre is a mean and needn't be a level. Weight in a distant band can pull a mark far out, and the centre too.", "Densities of states are of both spins, and are converged to about 5%, except beside narrow peaks and in dips. Those at the Fermi level are averaged over about 0.1 eV, so beside a steep edge they take in its tail.", "The rest of the states lies in shells that aren't named, such as most elements' outer s, or in no orbital, as between the atoms. Most metals' empty p shells aren't projected on, so their neighbours' counts and shares take in part of that weight."], "structure": {"cell": {"a": 3.521, "c": 4.433}, "sites": [["Zr", "2a", 0, 0, 0], ["H", "4d", 0, 0.5, 0.25]], "relaxed_in": "r²SCAN", "starting_structure": "a measured one, of the deuterated compound, from the Crystallography Open Database"}, "values": {"filled_shells": {"Zr 4d": {"electrons_per_atom": 3.2, "centre_eV": -3.29, "lower_mark_eV": -7.1, "upper_mark_eV": -0.5}, "H 1s": {"electrons_per_atom": 1.1, "centre_eV": -6.33, "lower_mark_eV": -8.1, "upper_mark_eV": -5.0}}, "states_at_the_fermi_level_per_eV_per_atom": 0.18, "mean_states_per_eV_per_atom_in_ranges_from_the_fermi_level": {"−1.5 to 0 eV": 0.23, "−0.3 to 0 eV": 0.24, "0 to 0.3 eV": 0.18, "0 to 1.5 eV": 0.36}, "shares_at_the_fermi_level_percent": {"Zr 4d": 97, "H 1s": 1, "the rest": 3}, "states_at_the_fermi_level_per_eV_per_atom_of_its_element": {"Zr 4d": 0.53, "H 1s": 0.002}}, "ground_state": {"method": "r²SCAN", "program": "our DFT code", "energy_above_hull_meV_per_atom": 0, "magnetic_order": "none"}, "notes_on_the_results": {"notes": ["Within 1.5 eV of the Fermi level the density of states, per eV and atom and averaged over about 0.1 eV, is highest (0.49) at +1.10 eV. Within 1.5 eV of the Fermi level it is lowest (0.17) at +0.10 eV."]}, "run_times": {"this_property": ["Our DFT code, r²SCAN single point with density of states (3 atoms, 14×14×14 k-mesh, 26×26×26 k-mesh for the density of states): 6 s on 4 vCPUs (AMD EPYC)."]}}